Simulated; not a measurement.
{"subject": "A step of wet etching: the Si–Ge bond of Si(GeH₃)(SiH₃)(OH)–GeH₃, attacked in water by HF₂⁻, with 3 further water molecules", "context": "The cluster is a free molecule that stands for one site of SiGe, with no lattice to hold it. The etchant is met in buffered and dilute HF. Clusters and etchants are crossed systematically, so this needn't be a workable etch, and one step's rate isn't a film's etch rate.", "cluster_smiles": "O[Si:1]([SiH3])([GeH3])[GeH3:2]", "etchant_smiles": "[F-:3].F", "numbered_atoms": "1 is the centre, 2 leaves it, and 3 or an atom like it attacks. Protons on N, O, S and halogens are free to move, so the names are of the starting forms.", "total_charge": -1, "method": {"search": "A learned potential (OrbMol-v2), with a correction for the solvent that we fitted to DFT, searched at random for the complexes, intermediates and saddles, with protons passing directly or by way of the other molecules. It kept only paths on which the named etchant breaks the named bond, though a water may bind the centre too, and which leave the cluster's other bonds whole. So an attack by another of the molecules, on another bond or on a capping group may be faster. Most of that search ran on a quicker network that we taught to copy the potential, which then refined the lowest. All structures are closed shells, so no path by way of radicals, or of the solid's own electrons and holes, was searched.", "structures_and_vibrations": "B3LYP-D4 in PySCF, in a C-PCM continuum of water with SMD's radii (but at least 2 Å for metals), then converged the lowest candidates, followed each saddle downhill to both its ends by relaxations in short steps, and gave the vibrations, by differences of its forces. Its basis is def2-SVP on H to F, and def2-TZVP on heavier atoms without the main groups' f functions, with diffuse functions on N, chalcogens and halogens. Every structure, vibration and energy here is from DFT or beyond. ", "energies": "Final energies are single points by PySCF, in the def2-TZVPD basis with density fitting, in SMD's continuum of water at 25 °C, with SMD18's radii for Br and I and at least 2 Å for each metal. Elements past Kr have def2's scalar-relativistic core potentials, and there is no other relativity, no spin–orbit coupling and no counterpoise correction. The second continuum is C-PCM, with 1.2 times the van der Waals radii (1.32 Å for H, and at least 2.4 Å for metals) and no surface tensions. The values in a vacuum are on the same structures. There most ions with two or more negative charges don't bind their last electrons, which only the basis holds in. CCSD(T) is a composite estimate of its basis limit in a vacuum, with ωB97M-V's solvation energy added: Hartree–Fock in quadruple zeta, MP2's correlation extrapolated from triple and quadruple zeta (both by PySCF), and Psi4's DLPNO-CCSD(T) less its local MP2 in triple zeta, with its normal cut-offs, but for a tight one on pairs and looser ones on triples. The bases are jun-cc-pV(n+d)Z for H, B to F and Al to Cl, cc-pwCVnZ for the d block, and aug-cc-pwCVnZ less its highest diffuse shell for the heavier p block, with core potentials from Cu on. The d block's outer cores and the heavier p block's d shells are correlated, and other cores are frozen. On 14 small reactions of ours, the local approximation was 0.014 eV (0.6% of their mean size) from canonical CCSD(T) on average, and at most 0.04 eV (3%), and bound every complex a little too weakly.", "charges_and_bond_orders": "Charges, Wiberg's bond orders (both in intrinsic atomic orbitals) and frontier levels are ωB97M-V's in SMD. Atoms are numbered by their lines in that point's own structure, and angles are in degrees.", "free_energies": "A free energy adds to each method's energy the zero-point and thermal terms of a rigid rotor and harmonic oscillator, with Grimme's free-rotor entropy for soft modes, at 1 mol/L. Each state is the lowest arrangement that was found for it, with no symmetry number or entropy of conformers, so values are for one bond. Changes of conformer and of hydrogen bonds, the moves of protons away from an intermediate's centre or within the reactants' and products' complexes, and a metal's uptake of water are all taken to be fast.", "barriers_and_rates": "The barrier is the largest rise in free energy along the path, from the separate reactants, their complex, or any intermediate that is reached before that rise's top. B3LYP-D4, with estimated thermal terms, judges which minima off the path are so reached. But where such a minimum seemed deep enough to raise the barrier, and its way in lay within about 30 kJ/mol of that top, ωB97M-V at 25 °C settles it for all methods. Every method's barrier is along the path that is lowest by ωB97M-V, which needn't be its own lowest. Rates are Eyring's, with no tunnelling or recrossing. The continuum is that of pure water at 25 °C at every temperature, which is a rough stand-in for a hot or concentrated bath, and its own entropy is counted in the energy. Bringing molecules together costs a gas's entropy here, so a barrier from the separate reactants probably grows too fast with temperature, by roughly 15 kJ/mol in 100 K, and these rates give no reliable activation energy."}, "known_errors": "These calculations missed their check against measurements, in every method. On 31 measured rates of molecules in water, ωB97M-V's barriers are 13 kJ/mol (17%) off on average, which is over a hundredfold in rate. It orders 49 of 53 clearly different pairs of molecules' rates rightly, but its differences are about as far off as the measured ones are large. Against 19 etch rates of Si, Ge and their compounds, each taken as one site's barrier, it's 27 kJ/mol (30%) off, and orders only 16 of 21 clear pairs rightly, so it doesn't predict selectivities. Its 22 activation energies are 30 kJ/mol (51%) too low on average. No molecule tested an oxidation, fluoride's attack on Si, or any bond of Si or Ge but Si–O, and nothing tested HfO₂, ZrO₂, a low-k film or any III–V compound but AlN. For bonds of Ge, ωB97M-V rightly makes SiGe slower than Si in TMAH, but with a barrier 40 kJ/mol (46%) too high. That of Ge in H₂O₂ is 57 (83%) too high, which wrongly makes it slower than Si there, though it really etches far faster. In our own tests, three new searches in place of the one, with an earlier and less thorough way of following them up, moved 102 barriers by 4 kJ/mol (6%) on average, 13 of them by over 10, and by at most 26. Converging and vibrating the structures again in a triple-zeta basis on every atom moved 21 smaller cases' barriers by 1.2 kJ/mol (1.4%) on average, and by at most 4. The forces leave out the grid's response. Adding it, on a finer grid, moved 34 structures' free energies by 0.3 kJ/mol on average (0.4% of a typical barrier), and by at most 3.", "separate_reactants": {"about": "The zero of every level is the cluster alone at 1 mol/L, and the etchant together with its waters at 1 mol/L, each in the continuum. The etchant's waters are arranged as in a further search, for forms with fewer hydrogen bonds, whose softer vibrations lower the free energy. ", "cluster": {"centre": "Si2", "centre's_charge": 0.59, "centre's_neighbours": [{"atoms": "Si2–Ge5", "group": "GeH₃, which leaves", "length_ang": 2.4, "bond_order": 0.94, "charge": 0.19}, {"atoms": "Si2–O1", "group": "OH", "length_ang": 1.681, "bond_order": 0.74, "charge": -0.9, "hydrogen_bonds_accepted": 0, "angle_from_the_leaving_atom": 111}, {"atoms": "Si2–Si3", "group": "SiH₃", "length_ang": 2.346, "bond_order": 0.97, "charge": 0.39, "angle_from_the_leaving_atom": 110}, {"atoms": "Si2–Ge4", "group": "GeH₃", "length_ang": 2.4, "bond_order": 0.94, "charge": 0.19, "angle_from_the_leaving_atom": 109}], "highest_filled_eV": -9.068, "lowest_empty_eV": 0.81}, "etchant_with_its_waters": {"molecules": "HF₂⁻ + 3 H₂O", "highest_filled_eV": -11.33, "imaginary_modes_counted_as_real_per_cm": ["52i"]}}, "mechanism": "associative: the centre takes a new group, and the bond breaks afterwards", "lowest_path_found": [{"point": "the reactants' complex", "molecules": "Ge₂Si₂H₁₀O + HF₂⁻ + 3 H₂O", "free_energy_at_25_C_kJ_per_mol": {"ωB97M-V": 27.6, "PBE0-D3(BJ)": 23.7, "r²SCAN-D4": 19.1, "LC-ωPBE-D3(BJ)": 31.7, "ωB97M-V in C-PCM": 26.6}, "energy_without_thermal_terms_by_ωB97M-V_kJ_per_mol": -46.7, "centre": "Si2", "centre's_charge": 0.59, "centre's_neighbours": [{"atoms": "Si2–Ge5", "group": "GeH₃, which leaves", "length_ang": 2.399, "bond_order": 0.95, "charge": 0.2}, {"atoms": "Si2–O1", "group": "OH", "length_ang": 1.67, "bond_order": 0.75, "charge": -0.89, "hydrogen_bonds_accepted": 1, "angle_from_the_leaving_atom": 111}, {"atoms": "Si2–Si3", "group": "SiH₃", "length_ang": 2.345, "bond_order": 0.97, "charge": 0.38, "angle_from_the_leaving_atom": 110}, {"atoms": "Si2–Ge4", "group": "GeH₃", "length_ang": 2.401, "bond_order": 0.94, "charge": 0.18, "angle_from_the_leaving_atom": 108}], "imaginary_modes_counted_as_real_per_cm": ["6i"]}, {"point": "saddle 1", "what": "Between the two ends of its descents, Si2–F6 forms, H21 moves from F6 to O10 and H26 moves from O10 to F7.", "unstable_mode_per_cm": "138i", "that_mode_mostly_changes": ["Si2–F6", "F7–H26", "F6–H21", "O10–H26"], "free_energy_at_25_C_kJ_per_mol": {"ωB97M-V": 66.2, "PBE0-D3(BJ)": 67.3, "r²SCAN-D4": 54.7, "LC-ωPBE-D3(BJ)": 74.6, "ωB97M-V in C-PCM": 59.6}, "energy_without_thermal_terms_by_ωB97M-V_kJ_per_mol": -10.6, "centre": "Si2", "centre's_charge": 0.71, "centre's_neighbours": [{"atoms": "Si2–Ge5", "group": "GeH₃, which leaves", "length_ang": 2.449, "bond_order": 0.85, "charge": 0.08}, {"atoms": "Si2–O1", "group": "OH", "length_ang": 1.684, "bond_order": 0.72, "charge": -0.88, "hydrogen_bonds_accepted": 1, "angle_from_the_leaving_atom": 95}, {"atoms": "Si2–Si3", "group": "SiH₃", "length_ang": 2.342, "bond_order": 0.94, "charge": 0.38, "angle_from_the_leaving_atom": 102}, {"atoms": "Si2–Ge4", "group": "GeH₃", "length_ang": 2.397, "bond_order": 0.93, "charge": 0.18, "angle_from_the_leaving_atom": 98}, {"atoms": "Si2–F6", "group": "F", "length_ang": 2.202, "bond_order": 0.17, "charge": -0.68, "hydrogen_bonds_accepted": 1, "angle_from_the_leaving_atom": 177}], "other_changing_bonds": [{"atoms": "F6–H21", "length_ang": 1.446, "bond_order": 0.19}, {"atoms": "F7–H26", "length_ang": 1.181, "bond_order": 0.37}, {"atoms": "O10–H21", "length_ang": 1.032, "bond_order": 0.65}, {"atoms": "O10–H26", "length_ang": 1.169, "bond_order": 0.46}]}, {"point": "intermediate 1", "what": "an adduct", "molecules": "Ge₂Si₂H₁₀OF⁻ + HF + 3 H₂O", "free_energy_at_25_C_kJ_per_mol": {"ωB97M-V": 45.5, "PBE0-D3(BJ)": 48.5, "r²SCAN-D4": 38.0, "LC-ωPBE-D3(BJ)": 60.1, "ωB97M-V in C-PCM": 37.6}, "energy_without_thermal_terms_by_ωB97M-V_kJ_per_mol": -35.8, "centre": "Si2", "centre's_charge": 0.86, "centre's_neighbours": [{"atoms": "Si2–Ge5", "group": "GeH₃, which leaves", "length_ang": 2.553, "bond_order": 0.71, "charge": -0.02}, {"atoms": "Si2–O1", "group": "OH", "length_ang": 1.706, "bond_order": 0.68, "charge": -0.87, "hydrogen_bonds_accepted": 1, "angle_from_the_leaving_atom": 86}, {"atoms": "Si2–Si3", "group": "SiH₃", "length_ang": 2.349, "bond_order": 0.93, "charge": 0.33, "angle_from_the_leaving_atom": 90}, {"atoms": "Si2–Ge4", "group": "GeH₃", "length_ang": 2.407, "bond_order": 0.9, "charge": 0.13, "angle_from_the_leaving_atom": 91}, {"atoms": "Si2–F6", "group": "F", "length_ang": 1.809, "bond_order": 0.37, "charge": -0.65, "hydrogen_bonds_accepted": 1, "angle_from_the_leaving_atom": 176}]}, {"point": "held point 1", "what": "No lower saddle was found for this part, in which Si2–Ge5 breaks. In its place this is the structure relaxed with Si2–Ge5 held apart, from which DFT falls to the bonded side when it's let go.", "force_left_on_that_bond_eV_per_ang": 0.13, "free_energy_at_25_C_kJ_per_mol": {"ωB97M-V": 62.9, "PBE0-D3(BJ)": 70.5, "r²SCAN-D4": 62.3, "LC-ωPBE-D3(BJ)": 91.6, "ωB97M-V in C-PCM": 57.3}, "energy_without_thermal_terms_by_ωB97M-V_kJ_per_mol": -11.4, "centre": "Si2", "centre's_charge": 1.14, "centre's_neighbours": [{"atoms": "Si2–Ge5", "group": "GeH₃, which leaves", "length_ang": 3.906, "bond_order": 0.05, "charge": -0.37}, {"atoms": "Si2–O1", "group": "OH", "length_ang": 1.653, "bond_order": 0.77, "charge": -0.9, "hydrogen_bonds_accepted": 1, "angle_from_the_leaving_atom": 89}, {"atoms": "Si2–Si3", "group": "SiH₃", "length_ang": 2.353, "bond_order": 0.94, "charge": 0.34, "angle_from_the_leaving_atom": 68}, {"atoms": "Si2–Ge4", "group": "GeH₃", "length_ang": 2.399, "bond_order": 0.92, "charge": 0.15, "angle_from_the_leaving_atom": 70}, {"atoms": "Si2–F6", "group": "F", "length_ang": 1.652, "bond_order": 0.58, "charge": -0.6, "hydrogen_bonds_accepted": 0, "angle_from_the_leaving_atom": 166}]}, {"point": "intermediate 2", "what": "an intermediate with the bond broken and a new group on the centre", "molecules": "GeSi₂H₇OF + GeH₃⁻ + HF + 3 H₂O", "free_energy_at_25_C_kJ_per_mol": {"ωB97M-V": 52.0, "PBE0-D3(BJ)": 55.8, "r²SCAN-D4": 49.9, "LC-ωPBE-D3(BJ)": 78.3, "ωB97M-V in C-PCM": 46.3}, "energy_without_thermal_terms_by_ωB97M-V_kJ_per_mol": -24.8, "centre": "Si2", "centre's_charge": 1.09, "centre's_neighbours": [{"atoms": "Si2–Ge5", "group": "GeH₃, which leaves", "length_ang": 3.38, "bond_order": 0.14, "charge": -0.3}, {"atoms": "Si2–O1", "group": "OH", "length_ang": 1.658, "bond_order": 0.77, "charge": -0.88, "hydrogen_bonds_accepted": 1, "angle_from_the_leaving_atom": 82}, {"atoms": "Si2–Si3", "group": "SiH₃", "length_ang": 2.342, "bond_order": 0.95, "charge": 0.34, "angle_from_the_leaving_atom": 73}, {"atoms": "Si2–Ge4", "group": "GeH₃", "length_ang": 2.393, "bond_order": 0.93, "charge": 0.16, "angle_from_the_leaving_atom": 77}, {"atoms": "Si2–F6", "group": "F", "length_ang": 1.667, "bond_order": 0.55, "charge": -0.61, "hydrogen_bonds_accepted": 0, "angle_from_the_leaving_atom": 175}]}, {"point": "saddle 2", "what": "Between the two ends of its descents, H26 moves from F7 to Ge5.", "unstable_mode_per_cm": "781i", "that_mode_mostly_changes": ["F7–H26", "Ge5–H26"], "free_energy_at_25_C_kJ_per_mol": {"ωB97M-V": 44.3, "PBE0-D3(BJ)": 51.0, "r²SCAN-D4": 37.4, "LC-ωPBE-D3(BJ)": 64.2, "ωB97M-V in C-PCM": 40.6}, "energy_without_thermal_terms_by_ωB97M-V_kJ_per_mol": -21.7, "note": "By ωB97M-V, with the thermal terms, it lies under a neighbouring minimum, and so is no barrier from that side.", "centre": "Si2", "centre's_charge": 1.13, "centre's_neighbours": [{"atoms": "Si2–Ge5", "group": "GeH₃, which leaves", "length_ang": 4.212, "bond_order": 0, "charge": -0.11}, {"atoms": "Si2–O1", "group": "OH", "length_ang": 1.644, "bond_order": 0.8, "charge": -0.9, "hydrogen_bonds_accepted": 1, "angle_from_the_leaving_atom": 78}, {"atoms": "Si2–Si3", "group": "SiH₃", "length_ang": 2.358, "bond_order": 0.94, "charge": 0.35, "angle_from_the_leaving_atom": 73}, {"atoms": "Si2–Ge4", "group": "GeH₃", "length_ang": 2.403, "bond_order": 0.93, "charge": 0.16, "angle_from_the_leaving_atom": 74}, {"atoms": "Si2–F6", "group": "F", "length_ang": 1.649, "bond_order": 0.58, "charge": -0.6, "hydrogen_bonds_accepted": 0, "angle_from_the_leaving_atom": 176}], "other_changing_bonds": [{"atoms": "Ge5–H26", "length_ang": 1.865, "bond_order": 0.54}, {"atoms": "F7–H26", "length_ang": 1.157, "bond_order": 0.38}]}, {"point": "the products' complex", "molecules": "GeSi₂H₇OF₂⁻ + GeH₄ + 3 H₂O", "free_energy_at_25_C_kJ_per_mol": {"ωB97M-V": -71.0, "PBE0-D3(BJ)": -41.2, "r²SCAN-D4": -61.4, "LC-ωPBE-D3(BJ)": -51.5, "ωB97M-V in C-PCM": -70.6}, "energy_without_thermal_terms_by_ωB97M-V_kJ_per_mol": -139.3, "centre": "Si2", "centre's_charge": 1.23, "centre's_neighbours": [{"atoms": "Si2–Ge5", "group": "GeH₄, which leaves", "length_ang": 4.514, "bond_order": 0, "charge": 0.39}, {"atoms": "Si2–O1", "group": "OH", "length_ang": 1.681, "bond_order": 0.71, "charge": -0.88, "hydrogen_bonds_accepted": 1}, {"atoms": "Si2–Si3", "group": "SiH₃", "length_ang": 2.359, "bond_order": 0.9, "charge": 0.28}, {"atoms": "Si2–Ge4", "group": "GeH₃", "length_ang": 2.406, "bond_order": 0.88, "charge": 0.13}, {"atoms": "Si2–F6", "group": "F", "length_ang": 1.816, "bond_order": 0.39, "charge": -0.64, "hydrogen_bonds_accepted": 1}, {"atoms": "Si2–F7", "group": "F", "length_ang": 1.745, "bond_order": 0.45, "charge": -0.67, "hydrogen_bonds_accepted": 0}]}], "barrier": {"at_25_C_kJ_per_mol": {"ωB97M-V": 66.2, "PBE0-D3(BJ)": 70.5, "r²SCAN-D4": 62.3, "LC-ωPBE-D3(BJ)": 91.6, "ωB97M-V in C-PCM": 59.6}, "range_over_the_methods_kJ_per_mol": 32.0, "that_range_as_percent_of_ωB97M-V's_barrier": 48, "by_ωB97M-V_it_runs": "from the separate reactants to saddle 1", "its_parts_by_ωB97M-V_kJ_per_mol": {"energy_in_a_vacuum": -87.1, "the_continuum": 76.5, "zero_point_energy": 9.3, "thermal_enthalpy": -8.1, "minus_T_times_entropy": 75.7}, "the_same_rise_by_the_structures'_B3LYP-D4_kJ_per_mol": 71.8}, "rates": [{"celsius": 25, "barrier_by_ωB97M-V_kJ_per_mol": 66.2, "log10_of_the_rate_per_second_with_1_mol_per_L_of_etchant": {"ωB97M-V": 1.2, "PBE0-D3(BJ)": 0.4, "r²SCAN-D4": 1.9, "LC-ωPBE-D3(BJ)": -3.2, "ωB97M-V in C-PCM": 2.3}, "log10_of_the_dilute_rate_constant_from_the_separate_reactants_by_ωB97M-V_L_per_mol_s": 1.2}, {"celsius": 80, "barrier_by_ωB97M-V_kJ_per_mol": 79.4, "log10_of_the_rate_per_second_with_1_mol_per_L_of_etchant": {"ωB97M-V": 1.1, "PBE0-D3(BJ)": 0.6, "r²SCAN-D4": 1.8, "LC-ωPBE-D3(BJ)": -2.6, "ωB97M-V in C-PCM": 2.1}}], "net_reaction": {"about": "That bond's reaction with the neutral reagent, between separate molecules in the continuum with no explicit water, each at 1 mol/L but for water, which is pure. Against eight measured equilibria, ωB97M-V's net reactions are 28 kJ/mol (109%) too favourable for the four in which HF replaces a borate's OH, and 6 (47%) off on average for the rest. Against the NBS tables (Wagman et al., J. Phys. Chem. Ref. Data 11, Suppl. 2, 1982), ωB97M-V in SMD hydrates a lone HF 14 kJ/mol (43%) too weakly, and a water 4 kJ/mol (16%) too strongly, which by itself makes the side with HF too high.", "smiles": "F + O[Si]([SiH3])([GeH3])[GeH3] >> O[Si](F)([SiH3])[GeH3] + [GeH4]", "free_energy_at_25_C_kJ_per_mol": {"ωB97M-V": -119.0, "PBE0-D3(BJ)": -98.6, "r²SCAN-D4": -115.0, "LC-ωPBE-D3(BJ)": -107.9, "CCSD(T)": -112.5, "ωB97M-V in C-PCM": -119.4}, "energy_without_thermal_terms_by_ωB97M-V_kJ_per_mol": -110.1}, "starts_in_the_search": 9352, "series": ["Si(OH)–GeH₃, with SiH₃ or GeH₃ on the centre, in which what changes is the number of GeH₃ groups on the centre", "Si(GeH₃)(SiH₃)(OH)–GeH₃ with each etchant"], "structures_ang": {"the separate cluster": ["O -1.210 1.393 1.135", "Si -0.273 0.333 0.229", "Si 0.037 1.386 -1.844", "Ge -1.386 -1.772 -0.071", "Ge 1.848 -0.059 1.283", "H -1.451 1.127 2.036", "H 0.862 0.504 -2.712", "H 0.740 2.688 -1.684", "H -1.265 1.635 -2.519", "H -1.662 -2.449 1.289", "H -2.736 -1.600 -0.801", "H -0.504 -2.723 -0.908", "H 2.630 1.258 1.482", "H 1.662 -0.716 2.669", "H 2.707 -1.005 0.417"], "the reactants' complex": ["O -0.970 -0.575 -0.204", "Si -0.203 0.194 -1.472", "Si -1.774 1.674 -2.390", "Ge 1.718 1.435 -0.740", "Ge 0.511 -1.393 -3.124", "F 0.266 -2.417 1.136", "F 1.969 -1.386 2.297", "O -1.610 0.734 2.193", "O -1.715 -1.990 3.025", "O 1.032 1.064 3.045", "H -0.484 -1.306 0.272", "H -1.150 2.416 -3.518", "H -2.965 0.946 -2.904", "H -2.232 2.660 -1.374", "H 1.340 2.530 0.283", "H 2.380 2.131 -1.949", "H 2.773 0.519 -0.084", "H 1.191 -0.669 -4.306", "H -0.681 -2.203 -3.680", "H 1.527 -2.392 -2.529", "H 1.195 -1.872 1.754", "H -1.465 0.375 1.290", "H -0.697 0.911 2.518", "H -1.030 -2.271 2.383", "H -1.784 -1.025 2.856", "H 1.419 0.201 2.776", "H 1.437 1.711 2.447"], "saddle 1": ["O -0.886 0.572 0.628", "Si -0.281 0.460 -0.940", "Si -1.364 -0.937 -2.477", "Ge 2.069 0.822 -1.245", "Ge -1.059 2.676 -1.634", "F 0.322 -1.561 -0.306", "F 0.113 -2.665 3.297", "O -1.940 -1.509 2.048", "O 1.202 1.034 2.387", "O 1.583 -1.574 1.824", "H -1.179 -0.264 1.076", "H -0.412 -1.811 -3.214", "H -2.132 -0.177 -3.507", "H -2.342 -1.811 -1.772", "H 2.576 1.934 -0.290", "H 2.993 -0.400 -1.040", "H 2.321 1.347 -2.681", "H -0.699 3.035 -3.106", "H -0.504 3.864 -0.794", "H -2.607 2.838 -1.561", "H 1.090 -1.592 0.919", "H -1.232 -1.996 2.539", "H -2.334 -2.168 1.458", "H 0.411 1.022 1.796", "H 1.841 1.601 1.929", "H 0.879 -2.128 2.576", "H 1.572 -0.612 2.089"], "intermediate 1": ["O -1.359 -0.128 0.562", "Si -0.463 -0.547 -0.829", "Si -1.424 -1.788 -2.577", "Ge 1.808 0.187 -1.140", "Ge -1.342 1.618 -1.856", "F 0.108 -2.044 0.012", "F -1.194 -1.489 3.125", "O -0.332 2.061 1.861", "O 2.004 0.824 2.557", "O 1.111 -1.711 2.478", "H -1.343 -0.767 1.299", "H -1.061 -3.234 -2.654", "H -1.047 -1.171 -3.881", "H -2.913 -1.726 -2.494", "H 2.909 -0.723 -0.533", "H 2.117 0.299 -2.656", "H 2.052 1.606 -0.565", "H -0.782 2.020 -3.262", "H -1.065 2.906 -1.008", "H -2.892 1.699 -2.080", "H 0.949 -1.903 1.526", "H -0.231 2.750 1.187", "H -0.767 1.315 1.380", "H 2.649 0.987 1.851", "H 1.199 1.338 2.289", "H -0.189 -1.590 2.910", "H 1.498 -0.790 2.496"], "held point 1": ["O 1.454 0.639 -0.212", "Si 0.205 1.305 -1.067", "Si -0.240 3.466 -0.250", "Ge -1.610 -0.234 -1.369", "Ge -1.994 1.202 2.159", "F 0.805 1.520 -2.591", "F 0.413 -3.081 1.131", "O 0.901 -3.141 -1.558", "O 2.808 -1.205 -1.501", "O 0.913 -0.895 1.981", "H 1.111 -0.292 1.219", "H 0.273 3.672 1.126", "H -1.686 3.786 -0.320", "H 0.475 4.435 -1.138", "H -1.391 -1.045 -2.675", "H -2.954 0.509 -1.501", "H -1.717 -1.249 -0.217", "H -2.286 2.198 3.387", "H -3.417 0.462 2.271", "H -1.270 0.112 3.116", "H 0.632 -3.148 -0.613", "H 2.155 -1.951 -1.559", "H 0.129 -2.799 -2.037", "H 2.009 -0.061 -0.683", "H 3.557 -1.559 -0.997", "H 0.616 -2.132 1.497", "H 0.109 -0.513 2.399"], "intermediate 2": ["O 1.441 0.415 -0.497", "Si 0.448 1.558 -1.171", "Si -0.181 3.212 0.363", "Ge -1.215 0.667 -2.644", "Ge -1.795 0.163 0.938", "F 1.476 2.353 -2.215", "F 2.006 -2.414 2.406", "O 0.085 -3.223 0.577", "O 1.335 -2.014 -1.519", "O 1.537 -0.074 2.144", "H 1.551 0.137 1.170", "H 0.064 2.823 1.774", "H -1.613 3.555 0.175", "H 0.603 4.464 0.118", "H -0.818 0.892 -4.129", "H -2.567 1.375 -2.419", "H -1.421 -0.849 -2.457", "H -3.292 0.362 1.473", "H -1.952 -1.427 0.743", "H -1.164 0.029 2.418", "H 0.726 -3.019 1.290", "H 0.855 -2.508 -0.802", "H -0.665 -2.616 0.739", "H 1.428 -0.506 -0.904", "H 0.712 -1.988 -2.263", "H 1.821 -1.402 2.300", "H 0.595 0.035 2.390"], "saddle 2": ["O -0.544 0.942 -1.422", "Si -1.788 -0.098 -1.151", "Si -1.231 -2.216 -2.022", "Ge -2.597 0.055 1.107", "Ge 1.257 -1.664 1.301", "F -3.046 0.427 -2.079", "F 2.241 0.752 2.822", "O 2.189 0.421 -1.520", "O -0.166 2.981 0.194", "O 2.420 2.281 0.582", "H 2.407 1.754 1.413", "H -1.643 -3.287 -1.081", "H 0.225 -2.319 -2.286", "H -1.958 -2.423 -3.307", "H -3.906 0.875 1.148", "H -1.563 0.752 2.014", "H -2.890 -1.344 1.682", "H 1.013 -3.078 1.953", "H -0.110 -1.499 0.527", "H 2.166 -2.093 0.079", "H 2.334 -0.462 -1.142", "H 1.210 0.511 -1.559", "H 2.440 1.609 -0.139", "H -0.450 1.749 -0.825", "H -0.651 2.780 1.011", "H 1.851 -0.198 2.290", "H 0.788 2.791 0.408"], "the products' complex": ["O 0.368 -1.112 0.456", "Si -0.884 -1.053 -0.664", "Si -2.214 0.884 -0.869", "Ge -1.210 -2.957 -2.099", "Ge 0.497 2.185 2.162", "F 0.233 -0.416 -1.946", "F -1.991 -1.685 0.528", "O 1.865 1.699 -1.878", "O 0.225 -1.590 3.127", "O 2.893 -0.038 0.020", "H 0.249 -1.412 2.154", "H -1.551 2.032 -1.550", "H -3.434 0.570 -1.674", "H -2.709 1.382 0.447", "H 0.133 -3.580 -2.566", "H -1.953 -2.575 -3.407", "H -2.029 -4.121 -1.481", "H 0.327 2.282 0.638", "H 0.485 3.601 2.767", "H -0.661 1.368 2.760", "H 1.248 -0.750 0.198", "H 1.180 0.998 -1.968", "H 1.415 2.422 -1.414", "H 1.836 1.504 2.493", "H -0.016 -0.737 3.517", "H 2.657 0.680 -0.614", "H 3.041 0.417 0.863"]}, "run_times": ["search by a learned potential (OrbMol-v2) plus a model of solvation (27 atoms): 850 s on 32 vCPUs (AMD EPYC).", "convergence of saddles, with the descents to their ends, by B3LYP-D4 in C-PCM water, in PySCF, 4 runs (27 atoms): 636 to 2,065 s each on 8 vCPUs (AMD EPYC, Intel Xeon).", "relaxation of the lowest candidates by B3LYP-D4 in C-PCM water, in PySCF, 5 runs (15 to 27 atoms): 229 to 725 s each on 8 vCPUs (AMD EPYC, Intel Xeon).", "vibrations by B3LYP-D4 in C-PCM water, in PySCF, 7 runs (27 atoms): 498 to 785 s each on 32 vCPUs (AMD EPYC, Intel Xeon).", "def2-TZVPD single points in PySCF, in four functionals in SMD water, and in ωB97M-V also in C-PCM and a vacuum, 13 runs (2 to 27 atoms): 11 to 1,226 s each on 4 vCPUs (AMD EPYC, Intel Xeon).", "search by a learned potential (OrbMol-v2) plus a model of solvation, 3 runs (12 to 15 atoms): 99 to 333 s each on 16 vCPUs (AMD EPYC).", "vibrations by B3LYP-D4 in C-PCM water, in PySCF (15 atoms): 179 s on 16 vCPUs (AMD EPYC).", "relaxation of the lowest candidates by B3LYP-D4 in C-PCM water, in PySCF, 4 runs (2 to 12 atoms): 12 to 119 s each on 4 vCPUs (AMD EPYC).", "vibrations by B3LYP-D4 in C-PCM water, in PySCF, 4 runs (2 to 12 atoms): 7 to 247 s each on 4 vCPUs (AMD EPYC).", "search by a learned potential (OrbMol-v2) plus a model of solvation, 2 runs (2 to 5 atoms): 11 to 15 s each on 4 vCPUs (AMD EPYC)."]}